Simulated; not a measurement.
{"formula": "SrSi2", "space_group": "I4_1/amd", "property": "Seebeck coefficient against doping and temperature", "of": {"carriers": "electrons"}, "method": {"name": "Boltzmann equation at a constant relaxation time, on HSE06's bands with spin–orbit coupling, as our own script fitted them to its levels and r²SCAN's", "program": "The DFT code and BoltzTraP2 26.3.1", "known_error": "In our tests on five undoped semimetals at 300 K, it had the wrong sign in two, and missed the measured coefficients by 8 to 79 μV/K, while it gave another, Fe₂VAl, a false gap of about 1 eV. In later tests with the DFT code on ScAs and WSi₂, whose bands overlap by over 1 eV, it had the right signs, and missed their small coefficients by up to 7 μV/K. Our only test on a doped crystal whose bands overlap by over 0.1 eV in r²SCAN was Cu₃SbSe₄, which is really a semiconductor, and there it missed measured coefficients by up to 370 μV/K."}, "notes": ["Each mass is that of one parabolic band with as many electrons and the same conductivity or Seebeck coefficient. Those are of the electrons alone, and count the undoped crystal's own among them.", "The values without an axis are for grains of all orientations side by side.", "While one sign of carrier conducts, the coefficient depends on how the relaxation time changes with energy, and not on its length. The second set of values has scattering in proportion to the density of states, which in doped crystals missed measurements by more, nearly always falling short, and sometimes had the wrong sign. Among undoped semimetals it had the measured sign in CoSi, NbP, NbAs, TaAs and ScAs, but on r²SCAN's bands not in Fe₂VAl.", "Doping only moves the Fermi level in the static crystal's bands, which is crude at 10²¹ per cm³. Phonon drag and polarons are left out, and whether the crystal can be so doped or so heated isn't calculated.", "The remaining notes are on the crystal's structure and ground state.", "The measured crystal that matches it was made under high pressure, and may be only metastable at normal pressure.", "A real form can lie above another if it is made at high pressure or temperature. DFT can also misrank two forms, as r²SCAN puts rutile above anatase, and hcp Co above bcc."], "caution": "Some of these results are doubtful; see the notes after them.", "structure": {"origin_choice": 2, "cell": {"a": 4.446, "c": 13.826}, "sites": [["Sr", "4a", 0, 0.75, 0.125], ["Si", "8e", 0, 0.25, 0.291]], "relaxed_in": "r²SCAN", "starting_structure": "a measured one from the Crystallography Open Database"}, "values": {"net_doping_per_cm3": [1e+18, 1e+19, 1e+20, 1e+21], "seebeck_coefficient_microvolt_per_K": {"300 K": [-1, -1, -2, -3], "600 K": [-3, -3, -3, -3], "900 K": [-3, -3, -4, -4]}, "seebeck_coefficient_with_scattering_by_density_of_states_microvolt_per_K": {"300 K": [-4, -4, -3, -4], "600 K": [-8, -8, -8, -9], "900 K": [-12, -12, -13, -13]}, "seebeck_coefficient_by_axis_microvolt_per_K": {"a": {"300 K": [-2, -2, -2, -4], "600 K": [-4, -4, -4, -4], "900 K": [-5, -5, -5, -5]}, "c": {"300 K": [0, 0, 0, 1], "600 K": [0, 0, 0, 2], "900 K": [1, 1, 1, 2]}}, "conductivity_over_relaxation_time_1e18_per_ohm_m_s": {"300 K": [300, 300, 310, 320], "600 K": [310, 310, 310, 320], "900 K": [310, 310, 310, 310]}, "conductivity_over_relaxation_time_by_axis_1e18_per_ohm_m_s": {"a": {"300 K": [370, 370, 370, 390], "600 K": [370, 370, 370, 390], "900 K": [380, 380, 380, 390]}, "c": {"300 K": [170, 170, 170, 170], "600 K": [170, 170, 170, 170], "900 K": [170, 170, 170, 170]}}, "undoped_seebeck_coefficient_microvolt_per_K": {"300 K": -1, "600 K": -3, "900 K": -3}, "undoped_seebeck_coefficient_with_scattering_by_density_of_states_microvolt_per_K": {"300 K": -4, "600 K": -8, "900 K": -12}, "undoped_seebeck_coefficient_by_axis_microvolt_per_K": {"a": {"300 K": -2, "600 K": -4, "900 K": -5}, "c": {"300 K": 0, "600 K": 0, "900 K": 1}}, "undoped_conductivity_over_relaxation_time_1e18_per_ohm_m_s": {"300 K": 300, "600 K": 310, "900 K": 310}, "undoped_conductivity_over_relaxation_time_by_axis_1e18_per_ohm_m_s": {"a": {"300 K": 370, "600 K": 370, "900 K": 380}, "c": {"300 K": 170, "600 K": 170, "900 K": 170}}, "undoped_carriers_of_each_sign_per_cm3": {"300 K": 1.7e+21, "600 K": 1.8e+21, "900 K": 1.8e+21}, "fermi_level_above_the_conduction_band_bottom_eV": {"300 K": [0.49, 0.49, 0.5, 0.58], "600 K": [0.49, 0.49, 0.5, 0.58], "900 K": [0.49, 0.49, 0.5, 0.58]}, "conductivity_mass_in_electron_masses": {"300 K": [0.33, 0.33, 0.33, 0.34], "600 K": [0.33, 0.33, 0.33, 0.34], "900 K": [0.34, 0.34, 0.34, 0.35]}, "seebeck_mass_in_electron_masses": {"300 K": [0.87, 0.87, 0.87, 0.77], "600 K": [0.85, 0.85, 0.85, 0.78], "900 K": [0.85, 0.85, 0.84, 0.8]}, "highest_power_factor_over_relaxation_time_1e10_W_per_m_K2_s": {"300 K": 0.32, "600 K": 0.4, "900 K": 0.45}, "doping_at_that_power_factor_per_cm3": {"300 K": 8e+20, "600 K": 7e+20, "900 K": 7e+20}, "seebeck_coefficient_at_that_power_factor_microvolt_per_K": {"300 K": -3, "600 K": -4, "900 K": -4}, "overlap_of_these_bands_eV": 1.07}, "ground_state": {"method": "r²SCAN", "program": "dft", "energy_above_hull_meV_per_atom": 11, "magnetic_order": "none"}, "notes_on_the_results": {"notes": ["The bands are r²SCAN's, corrected by a fit to HSE06's own levels at 79 k-points. Near the edges the fit misses a point that is left out of it by about 9 meV, on average.", "The bands have an overlap of 1.07 eV, against an overlap of 0.95 eV in r²SCAN with spin–orbit coupling. A narrow gap or an overlap can change much with the method, and these results with it.", "Within 0.3 eV of their bottom, the conduction bands have minima at a point near k = (0.55, 0, 0) (4 valleys). Here k is in the reciprocal axes of the conventional cell. Valleys with a barrier of under 15 meV between them count as one.", "BoltzTraP2 interpolated the bands from 690 k-points that symmetry leaves distinct, and misses further points in and around the overlap by about 7 meV.", "If the real crystal has a gap, even HSE06 may leave it too narrow or closed, since the structure was relaxed without one, which can move the bonds that set it.", "The undoped crystal's own electrons and holes change the coefficient by 10 μV/K or more up to 10²¹ per cm³ at 300 K, up to 10²¹ at 600 K and up to 10²¹ at 900 K, and the second set's often at heavier doping and lower temperature too. Those values hang on the overlap, and on giving electrons and holes the same relaxation time.", "The undoped values hang on the overlap, and the coefficient above all on the assumption that electrons and holes have the same relaxation time.", "The highest power factor is sought among the dopings of 10¹⁷ to 10²¹ per cm³ that give the coefficient the carriers' own sign, and leave the Fermi level within 0.5 eV of the overlap. At 300, 600 and 900 K its coefficient is under 100 μV/K in size, so the carriers' own conduction of heat would leave a poor thermoelectric.", "The remaining notes are on the crystal's structure and ground state.", "The crystal lies 11 meV per atom above another structure of this formula, a measured one (COD 1542132) in space group P4_132."]}, "run_times": {"this_property": ["r²SCAN+SOC single point with band energies, 7 runs (6 atoms, 400 k-points): from 7 s (bands at 24 k-points) to 13 s (bands at 262 k-points) on 16 vCPUs (AMD EPYC), summing to 71 s.", "Gaussian-process model of a hybrid's correction to the bands, 4 runs: 1 to 2 s each on 4 vCPUs (AMD EPYC), summing to 7 s.", "HSE06+SOC single point with band energies, 3 runs (6 atoms, 75 k-points, light settings): from 32 s (bands at 20 k-points) to 46 s (bands at 27 k-points) on 16 vCPUs (AMD EPYC), summing to 1.9 min.", "BoltzTraP2, band interpolation and Boltzmann transport (6 atoms, 7 bands, 690 irreducible k-points): 18 s on 4 vCPUs (AMD EPYC).", "BoltzTraP2, band interpolation and search for valleys (6 atoms, 7 bands, 690 irreducible k-points): 15 s on 4 vCPUs (AMD EPYC).", "Together these used 52 vCPU-minutes."]}}